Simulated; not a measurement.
{"material": "amorphous SiO₂/largely crystalline HfO₂ with an oxide layer of 75% Gd and 25% Ba", "family": "dipole layers between amorphous silica and largely crystalline hafnia", "design": {"dopant": "Ba", "codopant": "Gd", "share": 75}, "added_cations_1e14_per_cm2": {"Ba": 1.81, "Gd": 5.44}, "method": "Learned potentials made this structure. NEP89 quenched the two films, and PET-MAD relaxed them, and then, with every mass set to 25 u, melted the middle of the stack at 5000 K, held it at 3200 K for 4.5 ps, cooled it to 1400 K in 9 ps and then to 100 K, and relaxed it. r²SCAN in VASP at 420 eV (PAW, Γ point, dipole correction) then relaxed it for up to 12 steps, towards 0.12 eV/Å. Atoms tagged 0 stayed where the potentials put them, and those tagged 2 moved as one body. A threshold shift is the vacuum step of a blank, which is the same stack with a layer of HfO₂, less this stack's. The learned potential is poor for open 4f shells, so it melted Y in place of Gd, and only the DFT relaxation tells the two apart. There Gd is trivalent, with its 4f electrons held in the core, so their levels are left out of the gap. Our DFT code has no PAW file of Eu, Gd or Yb with 4f in the core, so VASP calculated these cells. The undoped ones are our DFT code's.", "check_against_measurements": "This method missed its check: for six elements, differences between mean shifts were 0.32 V off, where 0.25 was allowed and predicting no change gives 0.44. That supports a large change's direction, and not its size. The other quantities are unchecked. No measured shift was compared for Ba. Measured with Gd alone, in other stacks: about −0.35 V from a cap of unknown dose, though +0.11 V without the gate's silicon overlayer (Caraveo-Frescas et al., Applied Physics Letters, 2012).", "limits": "There is no silicon channel, gate metal or fixed charge, and the layer was put at the interface by hand. The potentials have no explicit long-range electrostatics. PET-MAD's energies favour large dipoles more than r²SCAN's do, so it probably exaggerates differences between layers. The slab's free faces can set its gap. The melt's height is fixed by an assumed volume for each oxide, which the added thickness mostly repeats.", "note": "This is one small glass. Its step scatters from glass to glass by 0.6 to 1.2 V, depending on the layer, so only the mean of many is a prediction. A state's shares are of its weight inside VASP's PAW spheres, and another division would give other shares.", "zero_of_the_shifts": "The blank only adds HfO₂ to HfO₂, which should shift nothing, yet its vacuum step lies 0.26 ± 0.05 V from that of the stack with no layer, for an unknown cause. So the zero of these shifts is unsure by about that much, and those from the blank were mostly more negative than the measured ones.", "threshold_shift_of_all_cells_V": {"mean": -0.857, "standard_error": 0.074, "cells": 128, "mean_from_the_stack_with_no_layer": -0.592}, "r2SCAN": {"vacuum_step_hafnia_less_silica_eV": -0.5, "slab_gap_eV": 4.32, "highest_filled_state_shares": {"Si": 0.0, "O": 0.89, "Hf": 0.08, "Ba": 0.02, "Gd": 0.02}, "lowest_empty_state_shares": {"Si": 0.0, "O": 0.14, "Hf": 0.85, "Ba": 0.0, "Gd": 0.01}, "threshold_shift_V": -0.351, "largest_force_left_eV_per_angstrom": 0.177, "dopants": {"Ba": {"effective_coordination_number": 5.24, "oxygen_bond_angstrom": 2.727, "share_of_its_oxygens_on_Si": 0.27, "share_of_its_oxygens_on_Hf": 0.82}, "Gd": {"effective_coordination_number": 5.13, "oxygen_bond_angstrom": 2.28, "share_of_its_oxygens_on_Si": 0.17, "share_of_its_oxygens_on_Hf": 0.79}}, "Si_O_Si_bridges": 45, "oxygens_on_one_Si": 6, "O_O_bonds": 0}, "structure_from_the_learned_potentials": {"cell_angstrom": [10.5, 10.5, 29.0], "elements": "Si O Si O O O O O O Si O O O O Si Si O Si O Si O O O O Si O Si Si O O Si O O Si Si Si O O O Si O Si O O O Si Si Si Si O O O O O O O O O O O Si Si O O Si O O Si O O O O O O O Hf Hf O O Hf O O O Hf O O Hf O Hf O O Hf O Hf O O Hf Hf O O Hf O O Hf O O O O Hf Hf Hf O O O O O Hf O Hf O O O O O O O O Hf Hf O O O Hf Hf Hf O O O O O O Hf Hf O Ba O Gd O Gd Gd O O O O Gd Ba O O O O Gd O Gd", "tags": "0001010000110101000111100111100111110110010100100001100100011101111000111121211111212121212121111122121121212222111221222221121112212212122212221111111111111111111", "positions_angstrom": [[9.522, 5.212, 6.223], [1.116, 10.161, 7.434], [8.882, 2.516, 6.217], [1.474, 9.642, 11.518], [2.77, 6.05, 5.391], [8.165, 2.264, 12.132], [8.828, 3.955, 5.44], [6.67, 3.954, 8.789], [2.35, 8.626, 5.509], [1.227, 9.735, 5.844], [0.685, 6.943, 12.038], [9.028, 5.462, 12.561], [7.623, 1.512, 5.95], [4.8, 8.268, 9.877], [9.323, 7.994, 6.163], [3.37, 4.429, 8.974], [2.025, 3.406, 5.128], [4.542, 7.228, 8.674], [2.175, 1.933, 7.179], [2.652, 0.176, 10.986], [9.087, 1.533, 9.933], [0.904, 1.939, 9.301], [2.4, 1.723, 11.452], [5.944, 7.46, 7.855], [6.15, 8.318, 6.475], [4.003, 10.048, 11.62], [9.518, 6.839, 11.934], [10.066, 8.007, 9.265], [2.724, 0.192, 9.358], [8.635, 5.38, 7.591], [1.447, 2.0, 5.722], [7.345, 10.458, 10.747], [6.01, 2.159, 10.72], [9.216, 7.794, 14.604], [9.173, 2.781, 10.961], [1.466, 2.754, 10.576], [1.71, 0.561, 5.001], [4.234, 3.098, 9.176], [5.371, 8.124, 12.668], [3.375, 7.465, 5.959], [9.518, 6.581, 5.381], [6.89, 1.226, 11.736], [7.717, 8.217, 6.055], [4.207, 5.772, 9.334], [3.365, 7.484, 7.585], [2.111, 4.739, 6.105], [1.582, 8.009, 11.216], [8.258, 4.146, 8.566], [6.875, 0.624, 7.116], [3.033, 4.495, 7.4], [9.944, 7.774, 7.669], [8.088, 6.704, 14.966], [0.189, 3.038, 11.534], [5.924, 9.937, 6.568], [8.842, 2.826, 7.814], [9.649, 9.507, 9.693], [4.935, 7.755, 5.504], [0.576, 4.932, 6.603], [10.242, 9.147, 5.475], [1.14, 7.828, 9.66], [8.481, 0.095, 9.569], [5.768, 2.67, 9.216], [5.98, 1.523, 8.108], [9.218, 7.075, 10.328], [4.454, 8.449, 11.434], [8.87, 4.109, 10.066], [9.145, 8.058, 12.954], [1.67, 0.915, 8.332], [10.326, 1.927, 5.845], [8.086, 10.448, 7.961], [2.159, 4.148, 10.073], [3.073, 7.561, 11.6], [8.514, 1.336, 20.373], [2.956, 9.38, 17.241], [1.43, 4.748, 23.994], [1.917, 7.938, 16.17], [8.435, 6.193, 22.464], [1.365, 8.868, 19.586], [1.448, 3.628, 20.073], [10.134, 7.633, 19.829], [5.649, 9.585, 16.044], [1.469, 1.089, 20.28], [6.678, 2.357, 21.988], [10.298, 2.299, 19.905], [1.423, 2.304, 23.932], [3.065, 1.175, 18.284], [3.178, 3.6, 23.571], [2.557, 6.713, 17.947], [6.68, 3.607, 23.575], [8.416, 4.534, 16.532], [4.933, 9.998, 23.991], [2.974, 2.767, 16.54], [10.176, 7.6, 21.973], [3.22, 7.594, 19.724], [8.49, 6.345, 20.322], [1.482, 6.375, 20.335], [4.781, 10.399, 17.608], [1.456, 10.397, 18.316], [6.683, 10.327, 22.178], [8.435, 10.005, 23.989], [6.743, 1.985, 19.753], [3.183, 5.071, 22.179], [3.49, 7.196, 15.217], [3.105, 2.46, 19.857], [10.179, 10.326, 22.167], [7.055, 3.711, 18.994], [3.177, 2.35, 21.983], [10.216, 6.352, 18.285], [4.933, 0.942, 22.469], [10.182, 8.854, 23.557], [1.43, 0.938, 22.456], [10.171, 2.354, 21.977], [4.728, 1.621, 16.371], [10.001, 3.663, 14.515], [6.878, 6.565, 18.029], [8.431, 2.312, 23.94], [4.933, 6.189, 22.467], [6.654, 0.55, 18.311], [3.184, 8.852, 23.561], [6.693, 7.605, 21.982], [3.186, 7.598, 21.978], [3.184, 10.323, 22.17], [4.927, 4.75, 23.999], [3.547, 3.908, 15.136], [3.402, 3.796, 18.369], [1.432, 7.557, 23.926], [4.879, 1.49, 20.321], [1.359, 5.059, 18.578], [8.282, 5.231, 18.393], [8.442, 7.561, 23.939], [6.682, 5.078, 22.185], [8.522, 1.326, 15.936], [8.43, 0.946, 22.462], [1.432, 6.184, 22.46], [8.378, 4.766, 14.425], [4.925, 2.307, 23.944], [9.886, 3.816, 18.706], [4.938, 7.558, 23.937], [8.432, 4.755, 23.996], [10.181, 5.072, 22.175], [1.335, 4.182, 16.792], [6.688, 8.855, 23.567], [10.178, 3.601, 23.567], [1.433, 9.998, 23.982], [5.284, 5.577, 16.194], [8.97, 9.269, 15.209], [4.378, 9.024, 14.374], [6.696, 3.796, 14.495], [6.533, 1.743, 15.057], [0.41, 0.011, 14.863], [1.384, 1.588, 15.944], [2.179, 9.401, 14.633], [4.782, 6.498, 20.32], [0.403, 9.45, 16.858], [6.606, 7.803, 19.725], [1.599, 4.984, 13.882], [0.246, 7.264, 15.058], [4.703, 8.956, 19.194], [10.244, 1.098, 18.253], [6.216, 0.806, 13.114], [9.981, 2.906, 16.549], [8.7, 8.834, 19.162], [8.574, 10.094, 17.288]]}, "structure_after_r2SCAN": {"cell_angstrom": [10.5, 10.5, 29.0], "elements": "Si O Si O O O O O O Si O O O O Si Si O Si O Si O O O O Si O Si Si O O Si O O Si Si Si O O O Si O Si O O O Si Si Si Si O O O O O O O O O O O Si Si O O Si O O Si O O O O O O O Hf Hf O O Hf O O O Hf O O Hf O Hf O O Hf O Hf O O Hf Hf O O Hf O O Hf O O O O Hf Hf Hf O O O O O Hf O Hf O O O O O O O O Hf Hf O O O Hf Hf Hf O O O O O O Hf Hf O Ba O Gd O Gd Gd O O O O Gd Ba O O O O Gd O Gd", "tags": "0001010000110101000111100111100111110110010100100001100100011101111000111121211111212121212121111122121121212222111221222221121112212212122212221111111111111111111", "positions_angstrom": [[9.522, 5.212, 6.223], [1.116, 10.161, 7.434], [8.882, 2.516, 6.217], [1.518, 9.69, 11.493], [2.77, 6.05, 5.391], [8.142, 2.291, 12.147], [8.828, 3.955, 5.44], [6.67, 3.954, 8.789], [2.35, 8.626, 5.509], [1.227, 9.735, 5.844], [0.655, 7.013, 11.95], [8.772, 5.867, 12.457], [7.623, 1.512, 5.95], [4.745, 8.292, 9.858], [9.323, 7.994, 6.163], [3.363, 4.434, 8.975], [2.025, 3.406, 5.128], [4.542, 7.228, 8.674], [2.175, 1.933, 7.179], [2.691, 0.219, 10.97], [9.024, 1.607, 9.921], [0.886, 1.924, 9.307], [2.408, 1.758, 11.445], [5.944, 7.46, 7.855], [6.15, 8.318, 6.475], [4.049, 10.1, 11.598], [9.483, 7.128, 11.855], [10.147, 8.135, 9.219], [2.762, 0.234, 9.341], [8.635, 5.38, 7.591], [1.447, 2.0, 5.722], [7.404, 10.448, 10.76], [6.016, 2.131, 10.7], [9.548, 8.4, 14.431], [9.144, 2.827, 10.972], [1.444, 2.77, 10.574], [1.71, 0.561, 5.001], [4.234, 3.11, 9.184], [5.503, 8.25, 12.602], [3.375, 7.465, 5.959], [9.518, 6.581, 5.381], [6.903, 1.22, 11.716], [7.717, 8.217, 6.055], [4.202, 5.777, 9.336], [3.365, 7.484, 7.585], [2.111, 4.739, 6.105], [1.616, 8.065, 11.19], [8.258, 4.146, 8.566], [6.875, 0.624, 7.116], [3.033, 4.495, 7.4], [9.944, 7.774, 7.669], [8.469, 7.315, 14.926], [0.164, 3.021, 11.537], [5.924, 9.937, 6.568], [8.842, 2.826, 7.814], [9.797, 9.668, 9.608], [4.935, 7.755, 5.504], [0.576, 4.932, 6.603], [10.242, 9.147, 5.475], [1.214, 7.901, 9.616], [8.517, 0.133, 9.56], [5.764, 2.672, 9.211], [5.98, 1.523, 8.108], [9.209, 7.291, 10.246], [4.486, 8.482, 11.436], [8.872, 4.154, 10.07], [9.337, 8.471, 12.768], [1.67, 0.915, 8.332], [10.326, 1.927, 5.845], [8.086, 10.448, 7.961], [2.128, 4.156, 10.039], [3.092, 7.604, 11.652], [8.824, 2.055, 20.241], [3.265, 10.072, 17.119], [1.738, 5.483, 23.846], [2.272, 8.653, 16.036], [8.743, 6.928, 22.316], [1.664, 9.559, 19.432], [1.776, 4.31, 19.886], [10.458, 8.324, 19.702], [6.028, 10.255, 15.973], [1.779, 1.793, 20.148], [6.986, 3.092, 21.84], [10.612, 2.985, 19.774], [1.731, 3.04, 23.784], [3.353, 1.854, 18.16], [3.487, 4.336, 23.422], [2.865, 7.393, 17.834], [6.988, 4.342, 23.427], [8.644, 5.154, 16.496], [5.241, 10.734, 23.843], [3.281, 3.391, 16.446], [10.485, 8.335, 21.825], [3.522, 8.293, 19.604], [8.808, 7.057, 20.193], [1.781, 7.072, 20.199], [5.084, 11.078, 17.489], [1.744, 11.089, 18.172], [6.991, 11.062, 22.03], [8.744, 10.74, 23.841], [7.052, 2.673, 19.632], [3.491, 5.806, 22.031], [3.81, 7.826, 15.161], [3.427, 3.15, 19.717], [10.488, 11.062, 22.019], [7.34, 4.415, 18.915], [3.486, 3.085, 21.835], [10.518, 7.04, 18.155], [5.241, 1.677, 22.321], [10.491, 9.589, 23.409], [1.739, 1.674, 22.308], [10.48, 3.089, 21.829], [5.02, 2.241, 16.248], [10.241, 4.39, 14.402], [7.216, 7.282, 17.918], [8.739, 3.047, 23.792], [5.241, 6.925, 22.319], [6.954, 1.214, 18.21], [3.492, 9.588, 23.413], [7.001, 8.34, 21.834], [3.495, 8.334, 21.83], [3.493, 11.058, 22.022], [5.235, 5.486, 23.851], [3.879, 4.5, 15.041], [3.803, 4.438, 18.215], [1.74, 8.292, 23.778], [5.188, 2.18, 20.188], [1.636, 5.767, 18.451], [8.576, 5.92, 18.322], [8.751, 8.296, 23.791], [6.99, 5.813, 22.037], [8.849, 1.937, 15.77], [8.739, 1.681, 22.314], [1.74, 6.92, 22.312], [8.548, 5.36, 14.42], [5.234, 3.043, 23.796], [10.18, 4.523, 18.614], [5.246, 8.293, 23.789], [8.74, 5.491, 23.848], [10.49, 5.807, 22.027], [1.666, 4.836, 16.695], [6.996, 9.59, 23.419], [10.486, 4.336, 23.418], [1.742, 10.734, 23.833], [5.489, 6.139, 16.304], [9.292, 9.91, 14.94], [4.795, 9.638, 14.189], [6.922, 4.303, 14.485], [6.811, 2.226, 14.902], [0.741, 0.674, 14.674], [1.692, 2.24, 15.836], [2.578, 10.076, 14.516], [5.087, 7.219, 20.182], [0.711, 10.142, 16.694], [6.925, 8.596, 19.59], [1.986, 5.665, 13.95], [0.614, 7.986, 14.868], [4.958, 9.668, 19.081], [10.548, 1.786, 18.133], [6.209, 0.866, 13.111], [10.27, 3.559, 16.449], [9.06, 9.543, 19.051], [8.857, 10.673, 17.09]]}, "run_times": ["melt and quench of 2 cells with the learned potential PET-MAD, 64 runs (163 atoms): 2,073 to 5,103 s each on 4 vCPUs (AMD EPYC, Intel Xeon).", "r²SCAN relaxation in VASP, 128 runs (163 atoms): 1,079 to 4,768 s each on 16 vCPUs (AMD EPYC, Intel Xeon).", "HSE06 single point in VASP, 4 runs (163 atoms): 1,829 to 2,457 s each on 16 vCPUs (AMD EPYC, Intel Xeon)."]}